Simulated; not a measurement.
{"step": "SiH3Cl* → SiH3* + Cl*", "covered_by": "Si*, 18 in the cell, or 11.8 a nm²", "face": "TaSi₂(10-12)", "about": "Part of a network of reactions for the thermal atomic layer deposition of TaSi2 on itself. The slab was cut from the crystal at rev-vdW-DF2's lattice (a = 4.800, c = 6.586 Å), and is 7.6 Å thick, with its lowest 52% of atoms held and Si outermost. In rev-vdW-DF2 it had the lowest surface energy of 24 endings of 6 low-index faces that aren't polar, each in its smallest cell, at chemical potentials midway between those of the film's equilibria with its two neighbouring solids. In rev-vdW-DF2's tests of this slab with Cl, CO and an adatom, a finer k-mesh than the energies' moved an energy of adsorption by up to 0.009 eV (0.6%), a wider cell (where the site was the same) by 0.01 eV (0.7%), and more held layers by 0.06 eV (3.8%), where the percentages are of those energies' mean size.", "method": "Plane-wave PAW DFT in our DFT code. rev-vdW-DF2 made the structures and vibrations, from starts that learned potentials proposed, and r²SCAN+rVV10, optB88-vdW and RPBE are single points on those structures. optB88-vdW is close kin to rev-vdW-DF2, so their agreement shows little. RPBE has no dispersion, so it binds large fragments too weakly, to the slab and to each other. A star marks what is adsorbed. Energies are electronic, with no zero-point energy unless they say so. PET-MAD ran with D3 dispersion. The slab is Ta27Si60, with its lowest 45 atoms held, in a cell of 1.53 nm² by 27.5 Å, with a dipole correction. Its k-mesh is 2×2 shifted for structures and 3×3 shifted for energies, which are extrapolated from a Gaussian smearing of 0.2 eV. Each energy had a search for lower electronic states. rev-vdW-DF2's also tested for a magnet, and the other methods have spin only where it found one. In a bond or a structure the slab's atoms are marked (s) and the layer's (l), and z is from the slab's highest atom under the layer alone. Atoms count as bonded within 1.22 times the sum of their covalent radii plus 0.1 Å, and hollows of different stacking aren't told apart. Wavenumbers are with the slab held still, so by the reduced mass the stretch of a bond to one of its atoms is too low, by up to about half where that atom is much the lighter. The layer is held still too, so the stretch of a heavy atom's bond to one of its light atoms can be several times too low. The layer serves as the surface. Its atoms stay near their places in the lowest arrangement found in which all touch the slab, and none of the slab's moves by over about 1.8 Å. Each energy is taken against that layer alone. Whatever the equation names is added to the whole layer. Whether such a layer would form, or last at a process's temperature, isn't tested here. Each reactant and product is at its lowest found, in a cell of its own with the whole layer. But SiH3Cl* was sought by landing the free molecule, so a lower form may lie behind a barrier. A path may pass through such a form, and the values still count from the given one.", "the_layer_alone_in_rev-vdW-DF2": {"copies_by_their_bonds": {"Si to 1 Si and 1 Ta": 5, "Si to 3 Si and 1 Ta": 4, "Si to 2 Si and 2 Ta": 4, "Si to 1 Si": 2, "Si to 4 Si and 2 Ta": 1, "Si to 1 Si and 2 Ta": 1, "no bond to the slab": 1}, "contacts_of_bonding_length_between_copies": {"Si–Si": 20}, "it_rebuilds_the_face": "It moves atoms of the slab by up to about 1.6 Å."}, "search": "The learned potential PET-MAD began 18 scans and 40 guesses with the bonds half made, and refined the lowest. DFT tried 3 of its lowest paths, and a lower one may exist. Moves between sites are taken to be faster than the step.", "known_errors": ["Against 15 barriers of small molecules on Ru, Rh, Ir and NiAl, derived from measurements (three are those of functionals that match molecular beams, one of them RPBE), the mean absolute error was 0.41 eV (46% of the mean size) in rev-vdW-DF2, 0.50 (55%) in r²SCAN+rVV10, 0.35 (39%) in optB88-vdW and 0.16 (18%) in RPBE. On average rev-vdW-DF2 put the 7 from the gas 0.56 eV (77%) too low, the 5 splittings on the surface 0.29 eV (31%) too low and the 3 recombinations 0.28 eV (22%) too high. In rev-vdW-DF2, 29 differences between them of over 0.2 eV (0.87 on average) were 58% off, and 86% had the right sign. So rev-vdW-DF2 missed our pass mark (0.2 eV and 25%, with differences under 50% off and 85% right in sign). RPBE met it. Trends between faces are barely tested. No measured case had a halogen, a precursor or a large ligand, or was on Mo or a silicide.", "That check is of clean faces. Among spectators only two values were checked, water's binding among O on Ru and CO's barrier to burning among O on Rh (with 0.44 of a layer, against the measured 0.5), and the mean absolute error was 0.18 eV (20% of the mean size) in rev-vdW-DF2, 0.33 (37%) in r²SCAN+rVV10, 0.18 (21%) in optB88-vdW and 0.27 (30%) in RPBE. These are too few for a pass.", "A lower arrangement may exist. A fragment that is no step's reactant has seldom had such a start.", "Of 161 random states and tops on covered faces, a search twice as long from another seed found one lower by over 0.1 eV for 29 (18%), by 1.12 eV at most, and only a higher one for 25. It found one for 1 of the 2 that had none.", "In 14 random cases with no spin in the narrower cells, VASP's r²SCAN+rVV10 gave the saddles' heights over their two ends within 0.008 eV of this program's on average (1.0% of their mean size), and 0.04 eV at worst."], "outcome": "The top is a saddle that was converged on DFT's forces, with a negative curvature along its mode. DFT relaxations from its two sides gave the structures before and after it. Those could stop at 0.05 eV/Å, so either may be a shelf and no true minimum.", "top_above_the_reactants_eV": {"covered": {"rev-vdW-DF2": 0.41, "r²SCAN+rVV10": 0.42, "optB88-vdW": 0.49, "RPBE": 0.54, "range": "0.13 eV, 28% of their mean size (0.08 eV without RPBE)"}, "clean": {"rev-vdW-DF2": 0.25, "r²SCAN+rVV10": 0.27, "optB88-vdW": 0.3, "RPBE": 0.27}}, "top_above_the_free_molecule_eV": {"covered": {"rev-vdW-DF2": -0.02, "r²SCAN+rVV10": 0.0, "optB88-vdW": 0.0, "RPBE": 0.8, "range": "0.82 eV, 400% of their mean size (0.02 eV without RPBE)", "signs": "too near zero to tell"}, "clean": {"rev-vdW-DF2": -0.71, "r²SCAN+rVV10": -0.76, "optB88-vdW": -0.5, "RPBE": 0.08}}, "top_above_the_products_eV": {"covered": {"rev-vdW-DF2": 1.49, "r²SCAN+rVV10": 1.73, "optB88-vdW": 1.55, "RPBE": 1.85, "range": "0.36 eV, 22% of their mean size (0.24 eV without RPBE)"}, "clean": {"rev-vdW-DF2": 0.77, "r²SCAN+rVV10": 0.88, "optB88-vdW": 0.9, "RPBE": 0.68}}, "reaction_energy_eV": {"covered": {"rev-vdW-DF2": -1.08, "r²SCAN+rVV10": -1.31, "optB88-vdW": -1.06, "RPBE": -1.31, "range": "0.25 eV, 21% of their mean size (0.25 eV without RPBE)", "signs": "agree"}, "clean": {"rev-vdW-DF2": -0.52, "r²SCAN+rVV10": -0.61, "optB88-vdW": -0.6, "RPBE": -0.4}}, "rise_of_the_top_from_the_clean_face_eV": {"rev-vdW-DF2": 0.69, "r²SCAN+rVV10": 0.76, "optB88-vdW": 0.5, "RPBE": 0.72, "range": "0.26 eV, 39% of their mean size (0.26 eV without RPBE)", "signs": "agree"}, "rates": {"about": "By transition-state theory, at kT/h over the highest in free energy of the top and the two sides, with no tunnelling, diffusion or count of equivalent paths. Where two fragments meet, a constant is per site, and is to be multiplied by both coverages. The adsorbate's atoms vibrate harmonically on a rigid slab, with imaginary modes and those under 50 cm⁻¹ raised to that, which understates the entropy of what is loosely bound. They leave out the layer's own vibrations and the entropy of its arrangements.", "°C": [200, 300, 400], "forward": {"rev-vdW-DF2_zero_point_change_to_the_top_eV": -0.02, "rev-vdW-DF2_prefactor_over_the_top_at_300_°C_per_s": "3.4e+11", "log10_rate_constant_per_s": {"rev-vdW-DF2": [7.3, 8.1, 8.6], "r²SCAN+rVV10": [7.2, 8.0, 8.5], "optB88-vdW": [6.4, 7.3, 8.0], "RPBE": [6.0, 7.0, 7.6], "range": [1.3, 1.1, 1.0], "range_without_RPBE": [0.9, 0.8, 0.6]}}, "backward": {"rev-vdW-DF2_zero_point_change_to_the_top_eV": 0.01, "rev-vdW-DF2_prefactor_over_the_top_at_300_°C_per_s": "5.5e+11", "log10_rate_constant_per_s": {"rev-vdW-DF2": [-4.2, -1.5, 0.5], "r²SCAN+rVV10": [-6.8, -3.6, -1.3], "optB88-vdW": [-4.9, -2.0, 0.0], "RPBE": [-8.0, -4.6, -2.2], "range": [3.8, 3.1, 2.7], "range_without_RPBE": [2.6, 2.1, 1.8]}}, "from_the_gas": {"about": "Of an ideal gas that is trapped at every collision, and then either leaves or takes this step, on 15 sites a nm².", "collisions_per_site_and_s_at_10_Pa": [9900.0, 9000.0, 8300.0], "log10_chance_per_collision": {"rev-vdW-DF2": [-3.9, -3.7, -3.6], "r²SCAN+rVV10": [-4.0, -3.9, -3.7], "optB88-vdW": [-4.0, -3.9, -3.7], "RPBE": [-12.6, -10.9, -9.7], "range": [8.7, 7.2, 6.1], "range_without_RPBE": [0.1, 0.2, 0.1]}}}, "in_rev-vdW-DF2": {"apart": {"SiH3Cl*": "no bond to the slab", "Cl*": "Cl to 1 Si", "SiH3*": "Si to 1 Si"}, "along_the_path": {"before": {"eV_against_the_top_on_the_structures_mesh": -0.41, "parting_Si1–Cl5_Å": 2.08, "bonded": "no bond to the slab"}, "top": {"eV_against_the_top_on_the_structures_mesh": 0.0, "parting_Si1–Cl5_Å": 2.34, "bonded": "Si to 1 Si; Cl to 1 Si"}, "after": {"eV_against_the_top_on_the_structures_mesh": -0.91, "parting_Si1–Cl5_Å": 4.24, "bonded": "Si to 1 Si; Cl to 1 Si"}}, "at_the_top": {"bonds_to_the_slab_Å": {"Si1–Si(l)": [2.67], "Cl5–Si(l)": [2.63]}, "own_bonds_Å": {"Si1–H2": 1.49, "Si1–H3": 1.48, "Si1–H4": 1.48, "Si1–Cl5": 2.34}, "bader_charge_e": -0.14, "bader_charges_e": {"Si1": 2.43, "H2": -0.64, "H3": -0.62, "H4": -0.64, "Cl5": -0.67}, "work_function_eV": {"the_layer_alone": 4.92, "with_it": 4.91}, "wavenumbers_cm-1": "148i 57 97 158 163 204 206 687 737 765 786 834 2101 2177 2209", "structure_Å": "Si1 0.00 0.00 2.18; H2 0.53 -0.39 0.84; H3 0.99 0.33 3.24; H4 -1.44 0.25 2.45; Cl5 -0.21 -2.26 2.74; Si(l) 0.15 2.33 0.90; Si(l) -1.70 -3.02 0.71"}}, "notes": ["SiH3Cl* is bound differently on the clean face (Si to 1 Si and 2 Ta; H to 1 Ta (×2)), so the two faces' values are of unlike states.", "SiH3Cl* is taken as it lands from the gas, with no full bond from its Si to the slab. A form with one may be much lower, and may be the one in which it lands on another face.", "In RPBE the reactant lies above the free molecule at this structure, so barriers and rates from that state mean little there."], "doubts": ["Some of these results are doubtful; see the notes after them."], "notes_on_the_results": {"doubts": ["On PET-MAD 7 of 40 starts of SiH3Cl* on the clean face broke up, so it may split as it lands. Its state is only the lowest that stayed whole."]}, "run_times": ["a search for a fragment's layers with the learned potential PET-MAD (120 atoms): 3,167 s on 16 vCPUs (AMD EPYC).", "anneals by molecular dynamics, and relaxations with a learned potential, and not DFT (105 atoms): 94 s on one shared H100.", "relaxations with a learned potential, and not DFT (105 atoms): 2 s on one shared H100.", "rev-vdW-DF2 relaxation of a slab in our DFT code, 4 runs (105 atoms): 73 to 184 s each on 16 vCPUs (AMD EPYC).", "rev-vdW-DF2 single point on a slab in our DFT code, with a search for lower electronic states, 4 runs (105 to 110 atoms): 32 to 840 s each on 16 vCPUs (AMD EPYC, Intel Xeon).", "a search for a fragment's poses with the learned potential PET-MAD (110 atoms): 294 s on 16 vCPUs (AMD EPYC).", "a search for a step's saddles with the learned potential PET-MAD (110 atoms): 1,882 s on 16 vCPUs (Intel Xeon).", "rev-vdW-DF2 search for a saddle and its ends in our DFT code, with the learned potential PET-MAD choosing the steps (110 atoms): 1,376 s on 16 vCPUs (AMD EPYC).", "r²SCAN+rVV10 single point on a slab in our DFT code, with a search for lower electronic states, 2 runs (105 to 110 atoms): 259 to 628 s each on 16 vCPUs (AMD EPYC, Intel Xeon).", "optB88-vdW single point on a slab in our DFT code, with a search for lower electronic states, 2 runs (105 to 110 atoms): 74 to 87 s each on 16 vCPUs (AMD EPYC).", "RPBE single point on a slab in our DFT code, with a search for lower electronic states, 2 runs (105 to 110 atoms): 72 to 79 s each on 16 vCPUs (AMD EPYC).", "rev-vdW-DF2 force constants of an adsorbate by finite differences in our DFT code (110 atoms): 761 s on 16 vCPUs (Intel Xeon)."]}